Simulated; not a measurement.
{"material": "amorphous Dy₀.₆Si₀.₄O₁.₂₄N₀.₃₁ on GaN", "family": "amorphous insulators on GaN and silicon carbide", "design": {"channel": "GaN", "host": "Dy", "guest": "Si", "share": 0.4, "nitrogen": 0.2}, "what": "one cell of amorphous Dy₀.₆Si₀.₄O₁.₂₄N₀.₃₁", "formula": "Dy25N13O52Si17", "method": "Quenched from the melt with the learned potential PET-MAD, which also gave the vibrations, and relaxed with its cell in r²SCAN (our DFT code). The gap with vibrations is from one snapshot, so its difference from the gap at rest is noisy. A gap is at Γ. It passes over one filled level for every 20 anions, and up to as many empty ones that are spread over fewer than ten atoms. The optical permittivity is from r²SCAN in VASP.", "check_against_measurements": {"summary": "Barriers for holes were compared with 18 photoemission values from three groups, mostly of simple oxides on GaN. A change of insulator within one group's values was 0.63 eV off, against 1.03 eV for predicting no change, but among the metal oxides alone it was hardly better than predicting no change. Barriers for electrons failed the same check (1.6 eV off, no better than no change), and oxynitrides, the interface's own dipole and the other properties are unchecked.", "properties": {"barrier for holes": {"bar": "missed, with an error in a change of 0.63 eV, where 0.5 was allowed and predicting no change gives 1.03", "least_change_taken_as_resolved": "0.65 eV"}}, "failed": {"barrier for electrons": "an error in a change of 1.63 eV, against a bar of 0.50 and 1.60 for predicting no change"}}, "known_limit": "Against 12 measured cases on GaN and SiC, ten of this method's conduction edges were within about 0.8 eV, as often high as low. MgO's was about 3 eV too low, and that of an oxide of Al and Ti 1.5 eV too high. So a change in the barrier for electrons between insulators was no better than predicting none. Where our DFT code holds a lanthanide's 4f shell in the core, it uses pslibrary's PAW files with an added f projector. That projector was set by agreement with VASP, so a repeat in VASP isn't wholly independent.", "caveats": ["The learned potential treated Dy as Y. DFT has Dy with its 4f shell in the core, so the edges leave out any 4f levels.", "By our own rule, a cell is partly crystallised if its cations' strongest Bragg peak is over half a perfect crystal's. Glassy ones have 0.15 to 0.4 of it, and some lie between.", "The hybrid's gaps of these glasses can miss those of real films by about 2 eV either way. Silica's is 9.9 eV against a measured 8.9 (Afanas'ev and Stesmans, 2000), and MgO's barriers on GaN are 2.3 eV for holes and 0.1 for electrons, against a measured 1.2 and 2.8 (Supardan and colleagues, 2019)."], "quench_ps": 13.8, "partly_crystallised": false, "density_g_cm3": 6.062, "optical_permittivity_zz": 3.458, "gap_ev": {"r2scan": 3.51, "hse06": 4.369, "dielectric_dependent_pbe0": 5.422, "dielectric_dependent_pbe0_with_vibrations": 5.183}, "cations": {"Dy": {"anions_around": 6.32, "median_bond_angstrom": 2.312}, "Si": {"anions_around": 4.0, "median_bond_angstrom": 1.665}}, "largest_force_left_ev_angstrom": 0.035, "structure_from_learned_potential": {"lattice_angstrom": [[11.544, 0.0, 0.0], [0.0, 11.544, 0.0], [0.0, 0.0, 11.544]], "sites_fractional": [["Si", 0.8493, 0.3813, 0.9247], ["Si", 0.198, 0.8464, 0.8607], ["Dy", 0.844, 0.9295, 0.9571], ["Si", 0.4952, 0.0713, 0.6423], ["O", 0.3977, 0.8133, 0.0273], ["Si", 0.6576, 0.5212, 0.067], ["Si", 0.1653, 0.1005, 0.5345], ["Dy", 0.799, 0.6431, 0.52], ["N", 0.0229, 0.055, 0.526], ["O", 0.5442, 0.9947, 0.2522], ["O", 0.7626, 0.8706, 0.1205], ["Si", 0.509, 0.6097, 0.5004], ["O", 0.6447, 0.8393, 0.8666], ["Si", 0.4231, 0.7231, 0.2983], ["N", 0.724, 0.0634, 0.8892], ["O", 0.2131, 0.7169, 0.5775], ["O", 0.1105, 0.7662, 0.3773], ["O", 0.9437, 0.4503, 0.8458], ["O", 0.8876, 0.5345, 0.6461], ["Dy", 0.274, 0.1171, 0.0297], ["O", 0.2492, 0.364, 0.285], ["Dy", 0.9534, 0.7192, 0.7496], ["N", 0.3101, 0.7178, 0.2047], ["N", 0.9184, 0.3128, 0.0379], ["O", 0.0144, 0.9937, 0.2722], ["Si", 0.2864, 0.0735, 0.7775], ["Dy", 0.8587, 0.3466, 0.236], ["Dy", 0.4128, 0.3416, 0.4884], ["O", 0.2062, 0.2161, 0.4645], ["Dy", 0.3381, 0.998, 0.3169], ["Dy", 0.5806, 0.8663, 0.097], ["O", 0.5037, 0.0078, 0.9689], ["O", 0.7888, 0.9591, 0.4808], ["N", 0.0862, 0.1362, 0.0941], ["O", 0.54, 0.4776, 0.5294], ["O", 0.2517, 0.9947, 0.4846], ["Dy", 0.1422, 0.609, 0.2566], ["O", 0.0296, 0.4402, 0.2492], ["O", 0.8232, 0.7483, 0.3595], ["Dy", 0.8108, 0.6985, 0.1823], ["Dy", 0.2058, 0.3192, 0.7534], ["O", 0.6211, 0.6906, 0.472], ["O", 0.321, 0.4611, 0.8592], ["O", 0.7424, 0.2032, 0.288], ["Dy", 0.0166, 0.0242, 0.7228], ["Dy", 0.9615, 0.8896, 0.4128], ["O", 0.0057, 0.7013, 0.1557], ["Dy", 0.4534, 0.3448, 0.9316], ["O", 0.0122, 0.9116, 0.0603], ["N", 0.5594, 0.9555, 0.5747], ["Dy", 0.2998, 0.5881, 0.7081], ["O", 0.3306, 0.3123, 0.0802], ["O", 0.8256, 0.1183, 0.6823], ["O", 0.478, 0.6588, 0.8496], ["O", 0.4686, 0.1824, 0.5606], ["Si", 0.0353, 0.7698, 0.037], ["Dy", 0.5863, 0.1752, 0.2047], ["O", 0.742, 0.5, 0.1813], ["O", 0.7439, 0.4745, 0.9546], ["O", 0.6723, 0.6631, 0.0418], ["N", 0.2396, 0.9845, 0.8876], ["Si", 0.5866, 0.1038, 0.9044], ["Si", 0.2752, 0.8203, 0.1028], ["Si", 0.0817, 0.0013, 0.1531], ["O", 0.095, 0.5673, 0.7358], ["Dy", 0.8526, 0.1453, 0.486], ["Dy", 0.093, 0.3677, 0.4376], ["N", 0.1868, 0.1266, 0.6836], ["O", 0.5509, 0.749, 0.2425], ["O", 0.293, 0.4182, 0.6108], ["O", 0.3344, 0.1915, 0.8502], ["O", 0.555, 0.1327, 0.7658], ["Dy", 0.3519, 0.8509, 0.5754], ["O", 0.7564, 0.7255, 0.6841], ["Dy", 0.6282, 0.8799, 0.4039], ["Dy", 0.6579, 0.6563, 0.8429], ["O", 0.1008, 0.5586, 0.4501], ["Dy", 0.7205, 0.9272, 0.6889], ["N", 0.1776, 0.7705, 0.9932], ["Dy", 0.1331, 0.3766, 0.102], ["O", 0.295, 0.7739, 0.7876], ["N", 0.9459, 0.1159, 0.8847], ["O", 0.122, 0.2761, 0.9279], ["O", 0.9802, 0.7376, 0.5543], ["Si", 0.3532, 0.296, 0.2219], ["O", 0.8819, 0.8972, 0.7729], ["O", 0.785, 0.2909, 0.8357], ["Si", 0.8166, 0.1542, 0.8216], ["O", 0.0447, 0.358, 0.6496], ["O", 0.9229, 0.302, 0.4128], ["O", 0.2028, 0.5383, 0.089], ["N", 0.3863, 0.9955, 0.7082], ["Si", 0.9927, 0.4713, 0.7124], ["O", 0.3551, 0.1528, 0.2143], ["N", 0.521, 0.481, 0.0466], ["Dy", 0.4538, 0.8604, 0.8475], ["O", 0.4756, 0.3158, 0.2882], ["O", 0.4244, 0.6086, 0.3823], ["Dy", 0.3666, 0.5993, 0.0087], ["O", 0.5727, 0.2105, 0.9992], ["O", 0.4398, 0.6755, 0.6039], ["N", 0.2276, 0.9505, 0.156], ["Si", 0.0105, 0.2021, 0.9834], ["O", 0.9323, 0.7383, 0.947], ["O", 0.0898, 0.8487, 0.7741], ["Si", 0.1043, 0.6914, 0.4967], ["O", 0.4131, 0.8351, 0.3902]]}, "structure_after_r2scan": {"lattice_angstrom": [[11.666, 0.056, -0.081], [0.056, 11.619, -0.075], [-0.081, -0.075, 11.225]], "sites_fractional": [["Si", 0.8505, 0.3832, 0.9295], ["Si", 0.1993, 0.8468, 0.8568], ["Dy", 0.8381, 0.9323, 0.9604], ["Si", 0.4901, 0.0646, 0.6368], ["O", 0.3956, 0.8235, 0.0247], ["Si", 0.6588, 0.5216, 0.0758], ["Si", 0.1583, 0.0929, 0.5281], ["Dy", 0.7939, 0.6427, 0.5204], ["N", 0.0185, 0.0487, 0.53], ["O", 0.55, 0.9941, 0.257], ["O", 0.7646, 0.872, 0.1302], ["Si", 0.5017, 0.6028, 0.4992], ["O", 0.6554, 0.839, 0.8886], ["Si", 0.4205, 0.7259, 0.2958], ["N", 0.7201, 0.0644, 0.8767], ["O", 0.2051, 0.718, 0.5794], ["O", 0.1033, 0.7658, 0.3745], ["O", 0.9438, 0.4533, 0.853], ["O", 0.8835, 0.5351, 0.6497], ["Dy", 0.2715, 0.1175, 0.0303], ["O", 0.2717, 0.3645, 0.299], ["Dy", 0.9505, 0.7212, 0.7505], ["N", 0.3096, 0.7185, 0.1989], ["N", 0.9216, 0.3146, 0.0432], ["O", 0.0105, 0.997, 0.2762], ["Si", 0.284, 0.0747, 0.7732], ["Dy", 0.8649, 0.3491, 0.2411], ["Dy", 0.4051, 0.3342, 0.479], ["O", 0.1981, 0.1968, 0.4421], ["Dy", 0.3435, 0.0111, 0.3291], ["Dy", 0.584, 0.8644, 0.0952], ["O", 0.5066, 0.0092, 0.9632], ["O", 0.7845, 0.9626, 0.4829], ["N", 0.0891, 0.1385, 0.1003], ["O", 0.5236, 0.4693, 0.5289], ["O", 0.2425, 0.9828, 0.4865], ["Dy", 0.149, 0.6098, 0.2558], ["O", 0.0416, 0.4372, 0.2517], ["O", 0.8106, 0.7537, 0.3622], ["Dy", 0.8184, 0.7002, 0.1805], ["Dy", 0.2028, 0.3182, 0.7543], ["O", 0.615, 0.6787, 0.4748], ["O", 0.3261, 0.4625, 0.8512], ["O", 0.7519, 0.2038, 0.2895], ["Dy", 0.0252, 0.0219, 0.7337], ["Dy", 0.9556, 0.89, 0.4142], ["O", 0.0115, 0.7024, 0.1569], ["Dy", 0.4557, 0.3461, 0.931], ["O", 0.012, 0.9153, 0.0623], ["N", 0.5581, 0.9454, 0.5801], ["Dy", 0.2877, 0.5828, 0.6974], ["O", 0.332, 0.3143, 0.0773], ["O", 0.8272, 0.1237, 0.6783], ["O", 0.4918, 0.6653, 0.8547], ["O", 0.4563, 0.1636, 0.5393], ["Si", 0.0363, 0.7751, 0.0381], ["Dy", 0.5947, 0.1698, 0.2048], ["O", 0.746, 0.502, 0.1925], ["O", 0.7464, 0.4763, 0.961], ["O", 0.6743, 0.6623, 0.0513], ["N", 0.2244, 0.9896, 0.8796], ["Si", 0.585, 0.1057, 0.8979], ["Si", 0.2752, 0.8257, 0.1025], ["Si", 0.0832, 0.0045, 0.1586], ["O", 0.0919, 0.5663, 0.7373], ["Dy", 0.8572, 0.1486, 0.4818], ["Dy", 0.1032, 0.3668, 0.4419], ["N", 0.1872, 0.1326, 0.6765], ["O", 0.5463, 0.7495, 0.2406], ["O", 0.2753, 0.4102, 0.5952], ["O", 0.3319, 0.1906, 0.8508], ["O", 0.546, 0.1399, 0.7582], ["Dy", 0.3444, 0.8443, 0.576], ["O", 0.7584, 0.7333, 0.6838], ["Dy", 0.6279, 0.8724, 0.402], ["Dy", 0.6682, 0.6592, 0.8492], ["O", 0.1008, 0.559, 0.4501], ["Dy", 0.7296, 0.9387, 0.6792], ["N", 0.1759, 0.7755, 0.9921], ["Dy", 0.1389, 0.3778, 0.1005], ["O", 0.3001, 0.7729, 0.7897], ["N", 0.9397, 0.1149, 0.8924], ["O", 0.1189, 0.2718, 0.9273], ["O", 0.9737, 0.7349, 0.5519], ["Si", 0.3655, 0.2967, 0.2194], ["O", 0.8865, 0.9008, 0.7747], ["O", 0.7861, 0.2931, 0.8375], ["Si", 0.816, 0.1567, 0.8208], ["O", 0.041, 0.358, 0.6525], ["O", 0.9315, 0.3053, 0.4176], ["O", 0.2097, 0.5364, 0.0833], ["N", 0.3833, 0.9934, 0.7071], ["Si", 0.9895, 0.472, 0.716], ["O", 0.3652, 0.1547, 0.2109], ["N", 0.5236, 0.4829, 0.0491], ["Dy", 0.4639, 0.858, 0.8418], ["O", 0.4899, 0.3133, 0.2834], ["O", 0.4195, 0.6094, 0.3765], ["Dy", 0.3724, 0.6044, 0.007], ["O", 0.5755, 0.2111, 0.9983], ["O", 0.4304, 0.6688, 0.6032], ["N", 0.2281, 0.9546, 0.1629], ["Si", 0.0095, 0.202, 0.9891], ["O", 0.9288, 0.7416, 0.9506], ["O", 0.092, 0.8415, 0.7661], ["Si", 0.0972, 0.6915, 0.4955], ["O", 0.4103, 0.838, 0.389]]}, "run_times": ["r²SCAN and HSE06 on the channel's crystal in our DFT code (4 atoms): 11 s on 16 vCPUs (Intel Xeon).", "melt, quench and vibrations of the glass with PET-MAD, 6 runs (107 atoms): 843 to 2,946 s each on 4 vCPUs (AMD EPYC, Intel Xeon).", "r²SCAN relaxation of the glass in our DFT code, 6 runs (107 atoms): 117 to 665 s each on 16 vCPUs (AMD EPYC, Intel Xeon).", "levels of the glass in our DFT code, once with HSE06 and twice with dielectric-dependent PBE0, 6 runs (107 atoms): 347 to 951 s each on 16 vCPUs (Intel Xeon).", "melt and quench of the insulator on the channel with PET-MAD, 10 runs (291 atoms): 682 to 3,640 s each on 16 vCPUs (AMD EPYC, Intel Xeon).", "r²SCAN relaxation of the stack in our DFT code, 10 runs (381 atoms): 353 to 1,238 s each on 16 vCPUs (AMD EPYC, Intel Xeon)."]}